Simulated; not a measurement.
{"formula": "Li3GaN2", "space_group": "Ia-3", "property": "Bader charges", "method": {"name": "r²SCAN, with Bader's analysis of the density", "program": "our DFT code", "known_error": "In our tests on over 100 crystals, our DFT code's and VASP's mean charges of an element differed by 0.01 e in the median, and by about 0.3 e at most, in perchlorates, where our DFT code's match a calculation with all the electrons."}, "notes": ["A Bader charge is not an oxidation state: in a salt it's usually smaller, and in an alloy it also counts how the atoms share the space.", "Our own script averages the atoms' charges, and gives any maximum of the density on a bond between two like atoms of a non-metal or metalloid to those atoms.", "The remaining notes are on the crystal's structure and ground state.", "The gap in r²SCAN is typically 20 to 30% too narrow, by our tests."], "structure": {"cell": {"a": 9.559}, "sites": [["Li", "48e", 0.1147, 0.1464, 0.3776], ["Ga", "16c", 0.118, 0.118, 0.118], ["N", "8a", 0, 0, 0], ["N", "24d", 0.2274, 0, 0.25]], "relaxed_in": "r²SCAN", "starting_structure": "a measured one from the Crystallography Open Database"}, "values": {"mean_charges_e": {"Li": 0.86, "Ga": 1.48, "N": -2.02}, "mean_basin_volumes_Å3": {"Li": 2.9, "Ga": 10.1, "N": 17.9}}, "ground_state": {"method": "r²SCAN", "program": "our DFT code", "energy_above_hull_meV_per_atom": 0, "magnetic_order": "none"}, "run_times": {"this_property": ["Our DFT code, r²SCAN single point with Bader charges (48 atoms, 5×5×5 k-mesh): 12 s on 16 vCPUs (AMD EPYC)."]}}